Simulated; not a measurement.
{"formula": "C13H17N3OS", "space_group": "P-1", "property": "Bader charges", "method": {"name": "r²SCAN+rVV10, with Bader's analysis of the density", "program": "our DFT code", "known_error": "In our tests on over 100 crystals, our DFT code's and VASP's mean charges of an element differed by 0.01 e in the median, and by about 0.3 e at most, in perchlorates, where our DFT code's match a calculation with all the electrons."}, "notes": ["Sites are numbered by element in the order of the structure's list, and are given only where an element's atoms differ by 0.05 e or more.", "A Bader charge is not an oxidation state: in a salt it's usually smaller, and in an alloy it also counts how the atoms share the space.", "Our own script averages the atoms' charges, and gives any maximum of the density on a bond between two like atoms of a non-metal or metalloid to those atoms.", "The remaining notes are on the crystal's structure and ground state.", "In a crystal of molecules, the gap in r²SCAN+rVV10 was typically 35 to 45% narrower than by G₀W₀ in our tests."], "values": {"mean_charges_e": {"C": 0.29, "H": 0.04, "O": -1.12, "N": -1.21, "S": 0.18}, "charges_of_unlike_sites_e": {"C1": 0.35, "C2": 0.5, "C3": -0.14, "C4": 0.73, "C5": -0.05, "C6": 0.33, "C7": 0.5, "C8": 0.43, "C9": -0.02, "C10": -0.04, "C11": 0.92, "C12": -0.04, "C13": 0.35, "H1": 0.05, "H2": 0.03, "H3": 0.1, "H4": 0.04, "H5": -0.01, "H6": 0.08, "H7": 0.03, "H8": 0.07, "H9": 0.08, "H10": 0.02, "H11": 0.09, "H12": 0.01, "H13": 0.03, "H14": 0.05, "H15": 0.03, "H16": 0.02, "H17": 0.02, "N1": -1.08, "N2": -1.24, "N3": -1.32}, "mean_basin_volumes_Å3": {"C": 9.0, "H": 6.6, "O": 13.7, "N": 12.4, "S": 25.9}}, "structure": {"cell": {"a": 6.242, "b": 9.465, "c": 11.18, "alpha": 77.31, "beta": 85.37, "gamma": 76.37}, "sites": [["C", "2i", 0.018, 0.2526, 0.4197], ["C", "2i", 0.0324, 0.1638, 0.5501], ["C", "2i", 0.1084, 0.9352, 0.8513], ["C", "2i", 0.2096, 0.3777, 0.2541], ["C", "2i", 0.2315, 0.3488, 0.9319], ["C", "2i", 0.2994, 0.3677, 0.4616], ["C", "2i", 0.307, 0.2757, 0.5909], ["C", "2i", 0.3258, 0.47, 0.8837], ["C", "2i", 0.3303, 0.6928, 0.1737], ["C", "2i", 0.3583, 0.2084, 0.9261], ["C", "2i", 0.3943, 0.6856, 0.8207], ["C", "2i", 0.428, 0.812, 0.1265], ["C", "2i", 0.4574, 0.5529, 0.1669], ["H", "2i", -0.0182, 0.8939, 0.8168], ["H", "2i", 0.0265, 0.812, 0.6406], ["H", "2i", 0.0663, 0.3634, 0.9733], ["H", "2i", 0.0891, 0.4844, 0.2493], ["H", "2i", 0.1146, 0.6455, 0.5853], ["H", "2i", 0.0726, 0.0561, 0.8276], ["H", "2i", 0.1286, 0.857, 0.4153], ["H", "2i", 0.1193, 0.8944, 0.9501], ["H", "2i", 0.1516, 0.3164, 0.1959], ["H", "2i", 0.1515, 0.057, 0.5537], ["H", "2i", 0.1657, 0.7086, 0.2154], ["H", "2i", 0.1867, 0.4774, 0.4587], ["H", "2i", 0.2912, 0.1116, 0.9631], ["H", "2i", 0.3472, 0.3356, 0.6558], ["H", "2i", 0.3387, 0.9236, 0.1319], ["H", "2i", 0.4322, 0.1713, 0.5954], ["H", "2i", 0.4642, 0.386, 0.4326], ["O", "2i", 0.0982, 0.2425, 0.6303], ["N", "2i", 0.2296, 0.2894, 0.3779], ["N", "2i", 0.2372, 0.6203, 0.8742], ["N", "2i", 0.4163, 0.4124, 0.2054], ["S", "2i", 0.3713, 0.8763, 0.7768]], "relaxed_in": "r²SCAN+rVV10", "starting_structure": "a measured one from the Crystallography Open Database"}, "ground_state": {"method": "r²SCAN+rVV10", "program": "our DFT code", "energy_above_hull_meV_per_atom": 192, "magnetic_order": "none"}, "notes_on_the_results": {"notes": ["The basins leave out 2% of the cell, where the density is under 0.001 electrons per bohr³.", "The remaining notes are on the crystal's structure and ground state.", "Its volume ends 7% smaller than in the measured structure from which it began. The calculation leaves out thermal and zero-point expansion."]}, "run_times": {"this_property": ["Our DFT code, r²SCAN+rVV10 single point with Bader charges (70 atoms, 72 k-points): 26 s on 16 vCPUs (AMD EPYC)."]}}